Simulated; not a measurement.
{"formula": "Sc6NiRu", "space_group": "I4/mmm", "property": "plasma frequency and Fermi velocity", "method": {"name": "r²SCAN", "program": "The DFT code and BoltzTraP2 26.3.1", "known_error": "In our tests on 28 metals, its plasma frequencies missed the measured ones by 13% in the median and were mostly too high, most of all in the magnets Fe and FeSn, at 1.7 and 2.6 times the measured."}, "notes": ["BoltzTraP2 interpolated the bands from 1885 irreducible k-points. The sums over the Fermi surface are at 300 K, without spin–orbit coupling. The plasma frequency is Drude's, unscreened. All electrons are taken to have one mean free path λ, which isn't calculated. Correlations that make electrons heavier are left out.", "These are the figures of the magnetic order that is given, and can change much with that order.", "The remaining notes are on the crystal's structure and ground state.", "r²SCAN can give a metal moments that are too large, or that the real one lacks, and can choose the wrong order."], "values": {"plasma_frequency_eV": 2.36, "rms_fermi_velocity_1e5_m_per_s": 2.59, "resistivity_times_mean_free_path_1e-16_ohm_m2": 24.7, "lowest_plasma_frequency_eV": 2.08, "highest_plasma_frequency_eV": 2.49, "resistivity_times_mean_free_path_along_best_axis_1e-16_ohm_m2": 22.7, "resistivity_times_mean_free_path_along_worst_axis_1e-16_ohm_m2": 29.9, "spin_polarisation_of_current_percent": 72}, "structure": {"cell": {"a": 4.579, "c": 15.759}, "sites": [["Sc", "4e", 0, 0, 0.2515], ["Sc", "8g", 0, 0.5, 0.0975], ["Ni", "2a", 0, 0, 0], ["Ru", "2b", 0, 0, 0.5]], "relaxed_in": "r²SCAN", "starting_structure": "a calculated one from the Alexandria database"}, "ground_state": {"method": "r²SCAN", "program": "dft", "energy_above_hull_meV_per_atom": 63, "magnetic_order": "ferromagnetic"}, "notes_on_the_results": {"notes": ["The plasma frequency is 2.49 eV in the ab plane and 2.08 along c, with a root mean square of 2.36.", "The resistivity times λ is 22.7 × 10⁻¹⁶ Ω m² in the ab plane and 29.9 along c, with a harmonic mean of 24.7.", "The mean plasma frequency is 2.19 eV for the majority spin and 0.89 eV for the minority spin, which add in squares. In these sums the two spins have 0.52 and 0.13 states per eV and atom, with root-mean-square velocities of 2.69 and 2.15 × 10⁵ m/s. With one relaxation time, the current's spin polarisation is 72%, in favour of the majority spin."]}, "run_times": {"this_property": ["r²SCAN single point with band energies, 11 runs (8 atoms, 576 k-points, spin-polarised): from 16 s (bands at 48 k-points) to 36 s (bands at 739 k-points) on 16 vCPUs, summing to 5.0 min.", "BoltzTraP2, band interpolation and Boltzmann transport, 5 runs (8 atoms, 14 bands): from 4 s (48 irreducible k-points) to 30 s (1,885 irreducible k-points) on 4 vCPUs (Intel Xeon), summing to 58 s.", "Together these used 85 vCPU-minutes."]}}